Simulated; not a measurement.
{"material": "amorphous SiO₂/largely crystalline HfO₂ with an oxide layer of 75% In and 25% Ho", "family": "dipole layers between amorphous silica and largely crystalline hafnia", "design": {"dopant": "Ho", "codopant": "In", "share": 75}, "added_cations_1e14_per_cm2": {"Ho": 1.81, "In": 5.44}, "method": "Learned potentials made this structure. NEP89 quenched the two films, and PET-MAD relaxed them, and then, with every mass set to 25 u, melted the middle of the stack at 5000 K, held it at 3200 K for 4.5 ps, cooled it to 1400 K in 9 ps and then to 100 K, and relaxed it. r²SCAN in our DFT code at 500 eV (PAW, Γ point, dipole correction) then relaxed it for up to 12 steps, towards 0.12 eV/Å. Atoms tagged 0 stayed where the potentials put them, and those tagged 2 moved as one body. The undoped stacks' and crystalline oxides' values were calculated beforehand in our DFT code, with the same PAW files. A threshold shift is the vacuum step of a blank, which is the same stack with a layer of HfO₂, less this stack's. The learned potential is poor for open 4f shells, so it melted Y in place of Ho, and only the DFT relaxation tells the two apart. There Ho is trivalent, with its 4f electrons held in the core, so their levels are left out of the gap.", "check_against_measurements": "This method missed its check: for six elements, differences between mean shifts were 0.32 V off, where 0.25 was allowed and predicting no change gives 0.44. That supports a large change's direction, and not its size. The other quantities are unchecked. No measured shift was compared for Ho. No measured shift was compared for In.", "limits": "There is no silicon channel, gate metal or fixed charge, and the layer was put at the interface by hand. The potentials have no explicit long-range electrostatics. PET-MAD's energies favour large dipoles more than r²SCAN's do, so it probably exaggerates differences between layers. The slab's free faces can set its gap. The melt's height is fixed by an assumed volume for each oxide, which the added thickness mostly repeats.", "note": "This is one small glass. Its step scatters from glass to glass by 0.6 to 1.2 V, depending on the layer, so only the mean of many is a prediction. A state's shares are as our DFT code divides it among the atoms, and another division would give other shares.", "caution": "Some of these results are doubtful; see the notes after them.", "zero_of_the_shifts": "The blank only adds HfO₂ to HfO₂, which should shift nothing, yet its vacuum step lies 0.26 ± 0.05 V from that of the stack with no layer, for an unknown cause. So the zero of these shifts is unsure by about that much, and those from the blank were mostly more negative than the measured ones. This layer's mean shift is negative from the blank and positive from the stack with no layer, so the calculation doesn't show which way it moves a threshold.", "threshold_shift_of_all_cells_V": {"mean": -0.193, "standard_error": 0.067, "cells": 126, "mean_from_the_stack_with_no_layer": 0.059}, "r2SCAN": {"vacuum_step_hafnia_less_silica_eV": -0.416, "slab_gap_eV": 3.191, "highest_filled_state_shares": {"O": 0.95, "Si": 0.0, "Hf": 0.05, "Ho": 0.0, "In": 0.0}, "lowest_empty_state_shares": {"O": 0.57, "Si": 0.05, "Hf": 0.04, "Ho": 0.01, "In": 0.32}, "threshold_shift_V": -1.012, "largest_force_left_eV_per_angstrom": 0.099, "dopants": {"Ho": {"effective_coordination_number": 6.03, "oxygen_bond_angstrom": 2.295, "share_of_its_oxygens_on_Si": 0.2, "share_of_its_oxygens_on_Hf": 0.8}, "In": {"effective_coordination_number": 4.86, "oxygen_bond_angstrom": 2.148, "share_of_its_oxygens_on_Si": 0.46, "share_of_its_oxygens_on_Hf": 0.69}}, "Si_O_Si_bridges": 40, "oxygens_on_one_Si": 16, "O_O_bonds": 0}, "structure_from_the_learned_potentials": {"cell_angstrom": [10.5, 10.5, 29.0], "elements": "O Si Si Si O O O Si O O O Si Si O Si O Si Si Si O Si O O Si O O O Si Si O O O O O Si O O Si O O Si O O O O Si O O Si O O O O Si O Si O O O Si Si O O Si O O O O O O O O O O O O O O O Hf O O O Hf O O O Hf O O Hf O Hf O O O O Hf O O O Hf O O Hf O O Hf Hf Hf O O O Hf O Hf O O O O O Hf Hf Hf Hf O O O Hf Hf O O Hf O O O Hf Hf Hf O Hf O O O O O O Ho O O O O In In In O O O In O In Ho In O", "tags": "00111100000110111001000110100110001110100111110011010100111110001101111012212111111212121221211121122221122121122121221212122111122212221121222111111111111111111111", "positions_angstrom": [[3.377, 3.662, 5.929], [4.443, 4.417, 6.913], [6.953, 6.327, 9.083], [3.696, 2.172, 11.46], [9.523, 7.495, 11.965], [2.147, 6.856, 15.044], [4.053, 10.207, 8.378], [3.452, 9.07, 7.375], [10.32, 10.194, 5.743], [0.429, 7.787, 7.026], [9.6, 4.135, 7.241], [5.24, 8.289, 12.192], [4.783, 10.26, 9.848], [0.727, 4.237, 5.285], [2.118, 4.681, 18.46], [3.847, 0.758, 10.724], [0.6, 7.785, 11.513], [1.226, 7.245, 8.374], [0.24, 4.218, 8.359], [1.086, 8.99, 12.482], [5.361, 7.169, 6.857], [0.87, 9.965, 8.198], [9.397, 2.346, 5.252], [8.047, 7.851, 11.425], [0.713, 1.25, 10.091], [4.699, 8.564, 6.471], [10.458, 2.825, 12.253], [9.644, 3.925, 5.654], [10.428, 0.563, 8.873], [7.805, 9.458, 11.44], [8.693, 3.022, 15.257], [4.219, 6.012, 6.79], [7.773, 5.666, 7.885], [6.551, 6.678, 5.865], [0.699, 2.674, 10.88], [0.719, 1.441, 14.794], [10.468, 3.719, 9.85], [0.819, 9.331, 6.698], [2.539, 3.323, 17.589], [2.749, 7.837, 8.213], [1.814, 3.294, 6.132], [7.975, 7.134, 9.99], [8.965, 5.725, 15.019], [4.275, 2.097, 12.988], [5.17, 2.562, 16.22], [3.052, 6.038, 12.116], [6.019, 4.172, 6.52], [0.948, 5.666, 8.471], [7.735, 0.303, 10.523], [6.678, 7.439, 12.242], [9.992, 1.498, 7.619], [7.778, 1.557, 11.554], [1.41, 1.772, 5.722], [4.653, 4.491, 9.903], [2.364, 9.515, 6.247], [7.235, 5.285, 6.375], [3.075, 4.965, 13.329], [2.31, 2.91, 11.166], [0.7, 7.847, 9.859], [7.999, 4.45, 14.725], [2.683, 5.274, 14.895], [4.112, 3.984, 8.438], [5.928, 7.349, 8.385], [10.37, 1.303, 6.038], [6.112, 5.179, 9.857], [7.536, 4.147, 13.212], [1.483, 3.366, 7.73], [6.305, 0.332, 9.716], [4.893, 8.864, 10.701], [4.906, 3.159, 10.848], [3.644, 5.459, 10.711], [8.346, 4.826, 5.259], [7.142, 3.383, 17.883], [3.389, 5.14, 21.93], [10.388, 10.388, 21.927], [8.597, 1.542, 20.019], [6.887, 7.667, 21.74], [3.259, 8.58, 17.932], [1.727, 6.716, 20.134], [10.392, 7.003, 19.319], [5.19, 6.288, 20.194], [3.501, 5.58, 18.395], [3.355, 0.796, 18.1], [10.388, 3.666, 23.316], [1.627, 1.127, 20.073], [8.637, 2.372, 23.688], [8.594, 6.492, 20.072], [1.638, 1.002, 22.21], [0.157, 0.869, 17.792], [5.137, 7.624, 23.696], [3.389, 3.664, 23.313], [6.6, 1.353, 14.36], [5.14, 1.001, 22.21], [8.667, 8.339, 15.514], [2.873, 10.166, 14.684], [0.963, 5.713, 17.96], [3.387, 2.413, 21.727], [10.431, 2.178, 19.496], [9.384, 10.313, 13.693], [1.642, 4.812, 23.747], [3.388, 10.386, 21.924], [8.638, 6.258, 22.227], [1.637, 2.372, 23.681], [5.048, 1.1, 20.083], [7.515, 6.819, 16.344], [8.638, 10.068, 23.744], [10.389, 5.142, 21.935], [6.798, 7.362, 19.532], [10.387, 8.921, 23.323], [0.858, 9.96, 14.3], [8.261, 0.315, 16.231], [5.138, 2.37, 23.682], [10.381, 2.417, 21.729], [6.689, 2.318, 19.55], [5.139, 4.811, 23.746], [9.258, 9.336, 17.169], [10.379, 7.668, 21.741], [8.635, 7.625, 23.702], [5.268, 9.392, 13.36], [6.887, 2.415, 21.728], [6.778, 4.853, 15.73], [8.638, 1.005, 22.213], [5.014, 10.184, 18.221], [5.14, 6.253, 22.224], [6.89, 3.664, 23.315], [0.048, 8.901, 18.872], [5.225, 8.723, 19.57], [0.625, 9.13, 16.129], [5.208, 4.446, 17.278], [3.388, 8.92, 23.319], [6.89, 5.14, 21.932], [1.639, 10.067, 23.741], [7.144, 1.972, 16.407], [5.137, 10.067, 23.742], [1.635, 7.625, 23.694], [8.64, 4.813, 23.748], [3.585, 7.305, 19.551], [3.296, 2.301, 19.532], [6.888, 8.919, 23.322], [1.8, 3.835, 19.836], [1.638, 6.254, 22.224], [6.889, 10.387, 21.927], [3.386, 7.665, 21.739], [10.136, 3.404, 18.039], [1.533, 6.494, 11.89], [4.943, 3.466, 19.115], [8.975, 0.135, 9.496], [4.062, 8.288, 15.21], [4.035, 7.262, 12.639], [6.617, 0.906, 18.125], [4.009, 5.183, 15.788], [9.45, 7.025, 17.433], [1.682, 9.981, 17.992], [0.72, 2.663, 16.45], [4.425, 1.048, 14.879], [6.132, 7.678, 15.289], [1.319, 4.477, 15.354], [6.313, 6.163, 17.905], [9.413, 1.834, 13.599], [5.192, 10.019, 16.206], [6.353, 2.604, 12.637], [7.317, 9.628, 14.452], [0.289, 6.333, 15.981], [7.508, 8.55, 18.027]]}, "structure_after_r2SCAN": {"cell_angstrom": [10.5, 10.5, 29.0], "elements": "O Si Si Si O O O Si O O O Si Si O Si O Si Si Si O Si O O Si O O O Si Si O O O O O Si O O Si O O Si O O O O Si O O Si O O O O Si O Si O O O Si Si O O Si O O O O O O O O O O O O O O O Hf O O O Hf O O O Hf O O Hf O Hf O O O O Hf O O O Hf O O Hf O O Hf Hf Hf O O O Hf O Hf O O O O O Hf Hf Hf Hf O O O Hf Hf O O Hf O O O Hf Hf Hf O Hf O O O O O O Ho O O O O In In In O O O In O In Ho In O", "tags": "00111100000110111001000110100110001110100111110011010100111110001101111012212111111212121221211121122221122121122121221212122111122212221121222111111111111111111111", "positions_angstrom": [[3.377, 3.662, 5.929], [4.443, 4.417, 6.913], [6.938, 6.304, 9.08], [3.656, 2.139, 11.451], [9.51, 7.43, 11.938], [2.224, 6.564, 14.871], [4.053, 10.207, 8.378], [3.452, 9.07, 7.375], [10.32, 10.194, 5.743], [0.429, 7.787, 7.026], [9.6, 4.135, 7.241], [5.177, 8.236, 12.133], [4.774, 10.234, 9.837], [0.727, 4.237, 5.285], [2.017, 4.184, 18.138], [3.843, 0.738, 10.698], [0.568, 7.695, 11.436], [1.226, 7.245, 8.374], [0.24, 4.218, 8.359], [1.138, 8.908, 12.324], [5.361, 7.169, 6.857], [0.87, 9.965, 8.198], [9.397, 2.346, 5.252], [8.033, 7.798, 11.405], [0.673, 1.231, 10.111], [4.699, 8.564, 6.471], [10.428, 2.76, 12.252], [9.644, 3.925, 5.654], [10.428, 0.563, 8.873], [7.789, 9.389, 11.337], [8.834, 2.764, 14.936], [4.219, 6.012, 6.79], [7.773, 5.666, 7.885], [6.551, 6.678, 5.865], [0.674, 2.67, 10.878], [0.703, 1.132, 14.501], [10.452, 3.709, 9.842], [0.819, 9.331, 6.698], [2.402, 2.834, 17.228], [2.749, 7.837, 8.213], [1.814, 3.294, 6.132], [7.981, 7.077, 9.979], [9.02, 5.496, 14.706], [4.225, 1.969, 12.967], [5.216, 2.234, 16.006], [3.016, 5.971, 11.992], [6.019, 4.172, 6.52], [0.948, 5.666, 8.471], [7.735, 0.225, 10.434], [6.643, 7.425, 12.208], [9.992, 1.498, 7.619], [7.821, 1.461, 11.477], [1.41, 1.772, 5.722], [4.657, 4.466, 9.89], [2.364, 9.515, 6.247], [7.235, 5.285, 6.375], [3.092, 4.792, 13.083], [2.285, 2.885, 11.119], [0.642, 7.838, 9.806], [8.126, 4.178, 14.406], [2.686, 4.979, 14.666], [4.112, 3.984, 8.438], [5.928, 7.349, 8.385], [10.37, 1.303, 6.038], [6.115, 5.146, 9.848], [7.592, 3.974, 12.91], [1.483, 3.366, 7.73], [6.289, 0.301, 9.674], [4.863, 8.816, 10.638], [4.867, 3.146, 10.86], [3.61, 5.471, 10.569], [8.346, 4.826, 5.259], [7.104, 3.14, 17.698], [3.341, 4.572, 21.581], [10.34, 9.822, 21.578], [8.54, 1.02, 19.687], [6.84, 7.1, 21.39], [3.288, 8.031, 17.489], [1.695, 6.139, 19.785], [10.33, 6.495, 19.049], [5.145, 5.78, 19.83], [3.407, 5.073, 18.058], [3.415, 0.265, 17.781], [10.341, 3.098, 22.966], [1.6, 0.572, 19.707], [8.589, 1.805, 23.338], [8.511, 5.967, 19.751], [1.59, 0.435, 21.86], [0.054, 0.222, 17.518], [5.09, 7.057, 23.346], [3.341, 3.097, 22.963], [6.692, 1.145, 14.166], [5.092, 0.434, 21.86], [8.526, 8.059, 15.376], [2.802, 9.84, 14.764], [0.823, 5.191, 17.633], [3.339, 1.846, 21.377], [10.364, 1.589, 19.118], [9.328, 9.954, 13.57], [1.594, 4.245, 23.397], [3.34, 9.819, 21.574], [8.591, 5.69, 21.878], [1.59, 1.804, 23.331], [5.046, 0.61, 19.749], [7.464, 6.432, 15.994], [8.591, 9.501, 23.394], [10.341, 4.574, 21.585], [6.757, 6.932, 19.237], [10.34, 8.354, 22.973], [0.807, 9.664, 14.175], [8.265, 0.046, 16.047], [5.091, 1.804, 23.332], [10.333, 1.85, 21.379], [6.644, 1.953, 19.27], [5.091, 4.244, 23.396], [9.182, 9.014, 17.046], [10.332, 7.101, 21.391], [8.588, 7.058, 23.352], [5.181, 9.36, 13.266], [6.839, 1.848, 21.378], [6.878, 4.44, 15.435], [8.59, 0.438, 21.863], [5.177, 9.758, 18.001], [5.093, 5.686, 21.874], [6.842, 3.097, 22.966], [0.123, 8.368, 18.611], [5.114, 8.239, 19.311], [0.517, 8.558, 15.854], [5.174, 4.063, 17.05], [3.341, 8.353, 22.969], [6.843, 4.573, 21.582], [1.592, 9.5, 23.391], [7.246, 1.767, 16.164], [5.09, 9.5, 23.392], [1.588, 7.058, 23.344], [8.592, 4.246, 23.398], [3.543, 6.799, 19.207], [3.239, 1.777, 19.192], [6.841, 8.352, 22.972], [1.713, 3.295, 19.49], [1.591, 5.687, 21.874], [6.842, 9.82, 21.578], [3.338, 7.098, 21.389], [9.944, 2.794, 17.672], [1.481, 6.391, 11.786], [4.84, 2.994, 18.818], [8.971, 0.065, 9.412], [3.998, 7.974, 15.207], [3.984, 7.186, 12.542], [6.611, 0.647, 17.808], [4.017, 4.744, 15.514], [9.29, 6.646, 17.224], [1.722, 9.482, 17.668], [0.596, 2.478, 16.017], [4.397, 0.712, 14.756], [6.042, 7.325, 15.018], [1.277, 4.243, 15.038], [6.247, 5.858, 17.549], [9.324, 1.448, 13.265], [5.321, 9.683, 15.97], [6.306, 2.462, 12.567], [7.206, 9.385, 14.392], [0.284, 6.214, 15.741], [7.41, 8.41, 17.978]]}, "notes_on_the_results": {"known_limit": "Where our DFT code holds a lanthanide's 4f shell in the core, it uses pslibrary's PAW files with an added f projector. That projector was set by agreement with VASP, so a repeat in VASP isn't wholly independent. "}, "run_times": ["melt and quench of 2 cells with the learned potential PET-MAD, 64 runs (164 atoms): 1,989 to 6,169 s each on 4 vCPUs (AMD EPYC, Intel Xeon).", "r²SCAN relaxation in our DFT code, 128 runs (164 atoms): 141 to 1,187 s each on 16 vCPUs (AMD EPYC, Intel Xeon).", "HSE06 single point in our DFT code, 4 runs (164 atoms): 423 to 1,317 s each on 16 vCPUs (AMD EPYC, Intel Xeon)."]}